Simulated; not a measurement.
{"material": "amorphous SiO₂/largely crystalline HfO₂ with an oxide layer of 75% Mg and 25% B", "family": "dipole layers between amorphous silica and largely crystalline hafnia", "design": {"dopant": "Mg", "codopant": "B", "share": 25}, "added_cations_1e14_per_cm2": {"B": 1.81, "Mg": 5.44}, "method": "Learned potentials made this structure. NEP89 quenched the two films, and PET-MAD relaxed them, and then, with every mass set to 25 u, melted the middle of the stack at 5000 K, held it at 3200 K for 4.5 ps, cooled it to 1400 K in 9 ps and then to 100 K, and relaxed it. r²SCAN at 500 eV (PAW, Γ point, dipole correction) then relaxed it for up to 12 steps, towards 0.12 eV/Å. Atoms tagged 0 stayed where the potentials put them, and those tagged 2 moved as one body. The undoped stacks' and crystalline oxides' values were calculated beforehand in the DFT code, with the same PAW files. A threshold shift is the vacuum step of a blank, which is the same stack with a layer of HfO₂, less this stack's.", "check_against_measurements": "This method missed its check: for six elements, differences between mean shifts were 0.32 V off, where 0.25 was allowed and predicting no change gives 0.44. That supports a large change's direction, and not its size. The other quantities are unchecked.", "limits": "There is no silicon channel, gate metal or fixed charge, and the layer was put at the interface by hand. The potentials have no explicit long-range electrostatics. PET-MAD's energies favour large dipoles more than r²SCAN's do, so it probably exaggerates differences between layers. The slab's free faces can set its gap. The melt's height is fixed by an assumed volume for each oxide, which the added thickness mostly repeats.", "note": "This is one small glass. Its step scatters from glass to glass by 0.6 to 1.2 V, depending on the layer, so only the mean of many is a prediction. A state's shares are as the DFT code divides it among the atoms, and another division would give other shares.", "zero_of_the_shifts": "The blank only adds HfO₂ to HfO₂, which should shift nothing, yet its vacuum step lies 0.26 ± 0.05 V from that of the stack with no layer, for an unknown cause. So the zero of these shifts is unsure by about that much, and those from the blank were mostly more negative than the measured ones. This layer's mean shift is negative from the blank and positive from the stack with no layer, so the calculation doesn't show which way it moves a threshold.", "threshold_shift_of_all_cells_V": {"mean": -0.248, "standard_error": 0.075, "cells": 127, "mean_from_the_stack_with_no_layer": 0.017}, "r2SCAN": {"vacuum_step_hafnia_less_silica_eV": -0.861, "slab_gap_eV": 4.389, "highest_filled_state_shares": {"O": 0.95, "Si": 0.04, "Hf": 0.0, "Mg": 0.01, "B": 0.0}, "lowest_empty_state_shares": {"O": 0.44, "Si": 0.01, "Hf": 0.53, "Mg": 0.02, "B": 0.0}, "threshold_shift_V": -0.829, "largest_force_left_eV_per_angstrom": 0.119, "dopants": {"B": {"effective_coordination_number": 2.86, "oxygen_bond_angstrom": 1.373, "share_of_its_oxygens_on_Si": 0.33, "share_of_its_oxygens_on_Hf": 0.5}, "Mg": {"effective_coordination_number": 3.83, "oxygen_bond_angstrom": 2.002, "share_of_its_oxygens_on_Si": 0.65, "share_of_its_oxygens_on_Hf": 0.43}}, "Si_O_Si_bridges": 41, "oxygens_on_one_Si": 14, "O_O_bonds": 0}, "structure_from_the_learned_potentials": {"cell_angstrom": [10.5, 10.5, 28.0], "elements": "O O O O O O O O O Si O O Si Si O Si Si Si O O O O O O O Si O O O O O Si O O O O O O O O O O Si Si Si O Si O O O Si O O O Si Si O O Si Si Si O Si O Si Si O O Si O Si Si O Hf O O O O O O O Hf Hf O O O Hf Hf O Hf O O O Hf Hf O Hf O O O Hf O O O O O O Hf O O O O Hf O O Hf O Hf Hf O O O O Hf O Hf O O O O O Hf O Hf Hf O Hf Hf O Hf O Hf O O O O O O O Mg Mg O B O O Mg B O Mg Mg Mg", "tags": "10010001001010111010110111011000110111100011001000000010111011111011000022212112122111212112221111111212121121222111112212211211122222122122212211111111111111111", "positions_angstrom": [[2.292, 2.863, 10.23], [7.977, 2.748, 6.832], [0.426, 9.484, 7.414], [1.387, 10.19, 14.607], [2.584, 2.646, 5.704], [4.185, 0.449, 6.165], [9.515, 9.741, 5.227], [1.58, 5.72, 9.772], [2.039, 4.202, 7.731], [7.746, 1.691, 8.027], [1.858, 1.733, 15.834], [6.371, 1.012, 7.57], [2.14, 1.347, 9.528], [0.568, 9.525, 5.788], [4.932, 3.619, 12.858], [5.481, 5.64, 9.478], [1.357, 6.13, 12.767], [9.56, 9.828, 8.202], [6.507, 9.799, 10.222], [1.297, 8.131, 5.29], [8.747, 5.831, 10.149], [3.119, 0.392, 10.329], [8.597, 4.931, 5.59], [8.049, 7.467, 12.135], [7.482, 1.941, 9.601], [1.769, 3.234, 11.772], [0.085, 3.268, 6.202], [8.365, 4.766, 12.556], [6.05, 7.185, 9.362], [8.351, 9.051, 7.446], [9.152, 0.88, 8.032], [5.559, 10.349, 6.823], [2.378, 2.161, 12.821], [10.455, 6.2, 11.926], [2.138, 6.81, 7.466], [0.538, 1.021, 9.919], [9.688, 9.387, 9.766], [6.018, 1.43, 11.611], [0.361, 10.293, 12.212], [9.245, 4.48, 8.174], [2.243, 1.184, 7.857], [7.773, 6.522, 7.541], [8.79, 6.125, 11.85], [3.808, 7.848, 12.156], [9.147, 3.828, 6.666], [1.614, 5.299, 5.408], [5.757, 2.182, 13.032], [8.038, 7.598, 5.205], [1.598, 0.23, 5.455], [6.657, 4.666, 8.801], [1.607, 3.85, 6.212], [4.051, 5.562, 8.724], [10.165, 6.702, 6.57], [6.602, 9.758, 5.684], [7.095, 0.764, 10.643], [1.216, 6.734, 6.131], [0.144, 3.316, 11.617], [1.545, 7.257, 16.901], [5.452, 8.69, 9.548], [2.69, 1.112, 6.287], [5.389, 5.21, 12.644], [2.221, 7.503, 12.383], [10.102, 0.074, 10.812], [4.259, 8.332, 10.654], [0.032, 0.161, 13.78], [8.066, 5.465, 8.722], [5.63, 5.221, 11.039], [8.536, 0.434, 11.424], [8.619, 6.443, 6.169], [5.19, 9.317, 8.055], [2.451, 5.576, 8.479], [8.099, 9.102, 5.835], [5.517, 3.971, 20.978], [4.048, 7.471, 22.365], [2.752, 2.224, 22.74], [4.445, 0.804, 17.708], [5.194, 9.221, 22.791], [6.94, 5.776, 19.182], [9.382, 7.598, 15.846], [8.047, 3.972, 20.788], [4.678, 1.2, 13.688], [6.634, 5.721, 21.269], [1.383, 2.224, 21.265], [9.528, 0.617, 16.563], [9.358, 2.566, 18.104], [6.96, 8.046, 16.896], [1.385, 9.223, 21.263], [0.131, 6.131, 16.204], [10.446, 2.221, 22.792], [2.721, 0.287, 18.694], [9.28, 5.814, 17.975], [2.753, 9.226, 22.738], [2.751, 5.727, 22.739], [4.048, 0.471, 22.368], [8.193, 4.23, 18.653], [1.684, 2.092, 19.086], [2.208, 3.941, 18.517], [1.799, 5.775, 19.165], [9.135, 3.852, 15.271], [7.022, 3.96, 17.069], [5.365, 9.267, 17.551], [2.798, 7.473, 20.781], [9.029, 9.237, 18.13], [5.192, 5.72, 22.791], [4.043, 3.695, 18.026], [8.002, 5.724, 22.744], [6.888, 2.243, 19.065], [5.482, 2.504, 17.483], [0.267, 3.974, 20.979], [1.468, 9.218, 19.158], [0.268, 7.473, 20.978], [10.446, 9.223, 22.791], [9.298, 7.472, 22.371], [7.226, 2.482, 13.68], [6.982, 0.295, 17.054], [7.051, 3.997, 15.042], [6.671, 9.089, 19.184], [8.42, 9.318, 16.025], [4.046, 3.97, 22.369], [8.048, 0.473, 20.786], [10.213, 1.713, 14.121], [8.004, 2.224, 22.746], [8.049, 7.472, 20.786], [10.31, 2.472, 16.184], [0.961, 4.126, 16.899], [6.635, 2.223, 21.271], [9.238, 9.761, 14.145], [4.575, 9.306, 15.463], [6.287, 5.436, 13.984], [2.797, 0.473, 20.782], [5.52, 0.473, 20.978], [9.3, 0.471, 22.369], [0.269, 0.473, 20.974], [1.383, 5.724, 21.265], [2.647, 7.616, 18.663], [5.194, 2.222, 22.795], [6.636, 9.222, 21.268], [8.363, 0.696, 18.436], [5.522, 7.472, 20.977], [9.298, 3.972, 22.372], [8.003, 9.225, 22.743], [7.965, 7.518, 18.578], [2.795, 3.973, 20.784], [10.445, 5.723, 22.793], [5.259, 2.994, 15.544], [1.015, 6.086, 14.361], [2.229, 10.06, 16.768], [4.285, 9.134, 13.093], [3.976, 9.248, 19.066], [3.431, 2.459, 14.532], [2.874, 8.326, 15.832], [2.166, 4.747, 12.361], [1.823, 0.353, 15.762], [4.441, 6.515, 12.795], [4.09, 7.599, 17.288], [0.036, 4.784, 10.216], [5.213, 9.316, 14.27], [6.555, 9.384, 14.152], [3.501, 0.539, 12.203], [7.914, 9.169, 12.815], [9.29, 3.163, 13.078]]}, "structure_after_r2SCAN": {"cell_angstrom": [10.5, 10.5, 28.0], "elements": "O O O O O O O O O Si O O Si Si O Si Si Si O O O O O O O Si O O O O O Si O O O O O O O O O O Si Si Si O Si O O O Si O O O Si Si O O Si Si Si O Si O Si Si O O Si O Si Si O Hf O O O O O O O Hf Hf O O O Hf Hf O Hf O O O Hf Hf O Hf O O O Hf O O O O O O Hf O O O O Hf O O Hf O Hf Hf O O O O Hf O Hf O O O O O Hf O Hf Hf O Hf Hf O Hf O Hf O O O O O O O Mg Mg O B O O Mg B O Mg Mg Mg", "tags": "10010001001010111010110111011000110111100011001000000010111011111011000022212112122111212112221111111212121121222111112212211211122222122122212211111111111111111", "positions_angstrom": [[2.234, 2.922, 10.197], [7.977, 2.748, 6.832], [0.426, 9.484, 7.414], [1.292, 10.344, 14.468], [2.584, 2.646, 5.704], [4.185, 0.449, 6.165], [9.515, 9.741, 5.227], [1.574, 5.746, 9.764], [2.039, 4.202, 7.731], [7.746, 1.691, 8.027], [1.734, 1.868, 15.752], [6.371, 1.012, 7.57], [2.084, 1.397, 9.514], [0.568, 9.525, 5.788], [4.825, 3.707, 12.749], [5.488, 5.67, 9.447], [1.252, 6.25, 12.679], [9.56, 9.828, 8.202], [6.468, 9.832, 10.231], [1.297, 8.131, 5.29], [8.692, 5.856, 10.141], [3.018, 0.43, 10.348], [8.597, 4.931, 5.59], [7.934, 7.551, 12.045], [7.452, 2.002, 9.575], [1.667, 3.332, 11.713], [0.085, 3.268, 6.202], [8.246, 4.883, 12.582], [6.055, 7.213, 9.336], [8.351, 9.051, 7.446], [9.152, 0.88, 8.032], [5.559, 10.349, 6.823], [2.24, 2.27, 12.779], [10.348, 6.292, 11.855], [2.138, 6.81, 7.466], [0.465, 1.111, 9.845], [9.684, 9.412, 9.764], [5.943, 1.507, 11.543], [0.329, 10.408, 12.133], [9.245, 4.48, 8.174], [2.243, 1.184, 7.857], [7.773, 6.522, 7.541], [8.69, 6.208, 11.824], [3.668, 7.932, 12.023], [9.147, 3.828, 6.666], [1.614, 5.299, 5.408], [5.635, 2.26, 12.954], [8.038, 7.598, 5.205], [1.598, 0.23, 5.455], [6.657, 4.666, 8.801], [1.607, 3.85, 6.212], [4.051, 5.562, 8.724], [10.165, 6.702, 6.57], [6.602, 9.758, 5.684], [7.03, 0.828, 10.609], [1.216, 6.734, 6.131], [0.044, 3.419, 11.526], [1.337, 7.469, 16.718], [5.441, 8.706, 9.535], [2.69, 1.112, 6.287], [5.25, 5.308, 12.571], [2.077, 7.631, 12.241], [10.05, 0.157, 10.752], [4.18, 8.352, 10.531], [-0.077, 0.301, 13.67], [8.066, 5.465, 8.722], [5.636, 5.297, 11.006], [8.487, 0.502, 11.356], [8.619, 6.443, 6.169], [5.19, 9.317, 8.055], [2.451, 5.576, 8.479], [8.099, 9.102, 5.835], [5.282, 4.186, 20.762], [3.813, 7.686, 22.149], [2.517, 2.439, 22.524], [4.248, 1.015, 17.509], [4.959, 9.436, 22.574], [6.724, 5.975, 18.964], [9.168, 7.755, 15.711], [7.812, 4.188, 20.572], [4.534, 1.294, 13.601], [6.399, 5.936, 21.052], [1.148, 2.439, 21.049], [9.349, 0.792, 16.41], [9.163, 2.759, 17.945], [6.751, 8.255, 16.702], [1.15, 9.438, 21.047], [-0.058, 6.307, 16.075], [10.21, 2.436, 22.576], [2.52, 0.511, 18.491], [9.087, 6.001, 17.811], [2.518, 9.441, 22.521], [2.516, 5.942, 22.523], [3.812, 0.686, 22.152], [7.991, 4.427, 18.467], [1.472, 2.314, 18.87], [2.059, 4.154, 18.342], [1.58, 5.987, 18.955], [9.021, 3.998, 15.13], [6.864, 4.134, 16.865], [5.146, 9.472, 17.37], [2.562, 7.688, 20.564], [8.818, 9.426, 17.953], [4.957, 5.935, 22.574], [3.88, 3.901, 17.815], [7.767, 5.939, 22.528], [6.681, 2.454, 18.872], [5.31, 2.695, 17.281], [0.032, 4.189, 20.762], [1.245, 9.454, 18.95], [0.033, 7.688, 20.761], [10.211, 9.438, 22.574], [9.063, 7.688, 22.154], [7.108, 2.563, 13.59], [6.792, 0.503, 16.864], [6.949, 4.156, 14.86], [6.451, 9.286, 18.979], [8.238, 9.509, 15.859], [3.811, 4.185, 22.152], [7.813, 0.688, 20.57], [10.108, 1.846, 14.008], [7.769, 2.44, 22.529], [7.814, 7.687, 20.57], [10.175, 2.64, 16.073], [0.8, 4.32, 16.732], [6.4, 2.438, 21.054], [9.127, 9.898, 14.001], [4.415, 9.458, 15.276], [6.107, 5.62, 13.904], [2.562, 0.688, 20.566], [5.284, 0.688, 20.762], [9.065, 0.686, 22.153], [0.034, 0.688, 20.758], [1.148, 5.939, 21.048], [2.422, 7.844, 18.461], [4.959, 2.437, 22.579], [6.4, 9.437, 21.052], [8.159, 0.887, 18.258], [5.286, 7.687, 20.761], [9.062, 4.187, 22.156], [7.768, 9.44, 22.527], [7.752, 7.707, 18.365], [2.56, 4.188, 20.568], [10.21, 5.938, 22.577], [5.126, 3.155, 15.35], [0.913, 6.266, 14.261], [2.112, 10.165, 16.604], [4.155, 9.226, 12.937], [3.758, 9.47, 18.879], [3.319, 2.615, 14.44], [2.72, 8.446, 15.63], [2.043, 4.846, 12.316], [1.707, 0.493, 15.633], [4.245, 6.571, 12.646], [3.901, 7.779, 17.124], [-0.018, 4.881, 10.161], [5.078, 9.454, 14.102], [6.419, 9.536, 13.978], [3.277, 0.593, 12.229], [7.806, 9.267, 12.684], [9.19, 3.266, 12.987]]}, "run_times": ["melt and quench of 2 cells with the learned potential PET-MAD, 64 runs (161 atoms): 2,740 to 5,607 s each on 4 vCPUs (AMD EPYC, Intel Xeon).", "r²SCAN relaxation, 128 runs (161 atoms): 110 to 922 s each on 16 vCPUs (AMD EPYC, Intel Xeon).", "HSE06 single point, 4 runs (161 atoms): 529 to 701 s each on 16 vCPUs (AMD EPYC, Intel Xeon)."]}